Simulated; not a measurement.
{"formula": "CaO", "space_group": "Fm-3m", "property": "the optical frequencies, with the atoms that move in each", "method": {"name": "lattice dynamics at Γ, starting from the crystal as relaxed in vdW-DF3-opt2", "program": "VASP 6.6.1", "run_in": "vdW-DF3-opt2", "as_run": ["VASP calculated the vibrations at Γ from displacements in vdW-DF3-opt2, for the relaxed crystal."], "in_general": "The harmonic frequencies at the zone centre of the primitive cell are calculated in the ground state's own method and magnetic order, for a metal or an insulator. They leave out the longitudinal shift, anharmonicity and the rest of the zone, so they can't show that a crystal is stable. Against 15 or more crystals' measurements, r²SCAN's and HSE06's highest frequency was typically 2 or 3% off, more if soft. Our DFT code gives the force constants, or VASP the forces on displaced atoms, from which our own scripts take them. The scripts impose the crystal's symmetry and the acoustic sum rule, and find the modes."}, "notes": ["VASP calculated the vibrations at Γ from displacements in vdW-DF3-opt2, for the relaxed crystal."], "structure": {"cell": {"a": 4.781}, "sites": [["Ca", "4a", 0, 0, 0], ["O", "4b", 0.5, 0.5, 0.5]], "relaxed_in": "vdW-DF3-opt2", "starting_structure": "a measured one from the Crystallography Open Database"}, "values": {"lowest_optical_vibration_at_Γ_in_cm⁻¹": 281, "highest_vibration_at_Γ_without_the_longitudinal_shift_in_cm⁻¹": 281}, "notes_on_the_results": {"notes": ["Optical vibrations at Γ in cm⁻¹: 281 (×3). Its kinetic energy is 71% O and 29% Ca. In a polar crystal these are the transverse frequencies.", "Each element's frequency in cm⁻¹, if one of its atoms moved in every primitive cell, all in step, with the other atoms held, as a root mean square over sites and directions: Ca 150 and O 237. That leaves out the forces between an atom and its own copies, the nearest 3.4 Å away, so an atom that moved alone could be far faster. The root mean square of all the frequencies at Γ, with the three acoustic ones as zero, is 198 cm⁻¹."]}, "run_times": {"this_calculation": ["VASP, vdW-DF3-opt2 forces in one displaced cell for Γ phonons, 2 runs (2 atoms, 7×7×7 k-mesh): 17 s each on 16 vCPUs."]}}